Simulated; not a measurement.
{"material": "Y5Si3H", "space_group": "P6_3/mcm (193)", "method": "Plane-wave PAW DFT in our DFT code, on a perfect, fully ordered crystal, which may really be disordered, or stable only at another pressure or temperature. The main method, r²SCAN, relaxed it at 0 K within its space group, and searched its primitive cell for a lower electronic or magnetic state. Its Fermi surface is in r²SCAN, PBEsol, LAK (the meta-GGA of Lebeda, Aschebrock and Kümmel), HSE06 and r²SCAN with spin–orbit coupling, all from that structure and any moments, with no further search. Spin–orbit coupling is left out unless it's named. The interpolated bands were cut into sheets at a row of energies, for a thermal mean at 295 K, and Chambers's formula was summed over the electrons' semiclassical orbits on them, without magnetic breakdown. Except in any section on phonons, the scattering isn't calculated. Every state is assumed to have either the same mean free path λ or the same relaxation time, whose size then cancels from the weak-field Hall coefficient. In r²SCAN, PBEsol, HSE06 and r²SCAN with spin–orbit coupling the sheets are the program's coarser ones, since the run with the usual ones failed. The Hall tensors for assumed scattering in r²SCAN, PBEsol, HSE06 and r²SCAN with spin–orbit coupling, at 295 K, and any bands' parts of them, come instead from further runs, in which our own code summed the weak-field limit of Chambers's formula over the sheets' triangles, with no orbits. Those sheets were cut at the usual accuracy, though in r²SCAN, PBEsol, HSE06 and r²SCAN with spin–orbit coupling without the program's optional refinement.", "definitions": "The Hall tensor R is that of E = (R B) × J, and is negative for electrons. Its mean is a third of its trace. The Hall density is 1/|eR|, from that mean, and counts the carriers only for a single round pocket. ρλ is the resistivity times an equal path, and its mean is that of the mean conductivity. The Hall mobility is the size of the mean R over the mean resistivity, so in an anisotropic metal it mixes directions. It's left out where the anisotropy is extreme, or puts it above the mobility for every choice of axes. The ballistic conductance is per area of the named plane. x lies along a, y in the plane of a and b, and z at right angles to both.", "tests": "Our tests, as shares of a Hall tensor's largest component (or of 0.5e-10 m³/C, if that is more), for assumed scattering: in the main method, finer meshes and sheets moved about 4,000 metals' tensors at 0 K by a median 0.3%, about one in 100 by over 10%, and the worst by 56%. Our own sum over the triangles stands in for the orbits where the usual sheets failed, where ρλ differs over tenfold between directions, or where the tensors at 0 and 295 K lie very far apart. In PBEsol, VASP with BoltzTraP2 repeated 131 cells of up to 8 atoms within a median 2.5% for equal paths and 5% for equal times, though a tenth were over about 20% off, and the worst 73%. The finer settings moved the mean transverse magnetoresistance at 100 T nm by a median 0.3% of itself and up to 20%, where it's over 0.001%. HSE06's k-mesh is twice as coarse as the others', and neither it nor the phonons' meshes were tested.", "lab_check": "Our Hall coefficients missed their lab check, which was fixed beforehand for equal paths. In 15 nonmagnetic compounds at room temperature, two of them silicides and none an aluminide, the main method's differed from the measured ones by a median 59%, with one sign wrong, and 5 of 14 elements' signs were wrong too. For equal times the compounds' differed by 57%, with no sign wrong. With the phonons' own scattering they differed by 39%, with no sign wrong, in the 14 that gave a value. Most of the measurements are of films or were read off figures, and three doubtful ones were left out. Other studies of three of our worst misses, which we looked for only afterwards, differ from those used by up to tenfold and lie nearer to ours, so these figures may overstate our errors up to twofold.", "doubts": ["Some of these results are doubtful; see the notes after them."], "with_the_phonons'_scattering": "Its phonons weren't calculated, so its stability is unchecked too.", "Hall_coefficient_at_295_K_for_assumed_scattering_1e-10_m3_C": {"r²SCAN": {"equal_mean_free_paths": {"field along a": -9.36, "field along c": 28.2, "mean": 3.18}, "equal_relaxation_times": {"field along a": -13.3, "field along c": 24.5, "mean": -0.714}}, "PBEsol": {"equal_mean_free_paths": {"field along a": -8.78, "field along c": 22.0, "mean": 1.49}, "equal_relaxation_times": {"field along a": -11.5, "field along c": 22.8, "mean": -0.093}}, "LAK": {"equal_mean_free_paths": {"field along a": -9.23, "field along c": 28.0, "mean": 3.17}, "equal_relaxation_times": {"field along a": -13.3, "field along c": 24.9, "mean": -0.604}}, "HSE06": {"equal_mean_free_paths": {"field along a": -10.3, "field along c": 34.2, "mean": 4.53}, "equal_relaxation_times": {"field along a": -16.7, "field along c": 16.9, "mean": -5.48}}, "r²SCAN with spin–orbit coupling": {"equal_mean_free_paths": {"field along a": -9.34, "field along c": 27.8, "mean": 3.05}, "equal_relaxation_times": {"field along a": -13.5, "field along c": 24.6, "mean": -0.774}}}, "its_mean_for_equal_paths": {"sign": "All 5 methods with a value have it positive, though they share that assumption.", "range_across_methods_1e-10_m3_C": 3.04, "as_percent_of_their_mean_size": 99.0, "equal_times_give_the_opposite_sign_in": ["r²SCAN", "PBEsol", "LAK", "HSE06", "r²SCAN with spin–orbit coupling"]}, "by_band_in_r²SCAN_for_equal_paths": {"about": "The bands near the Fermi level, upwards in energy, but for those with next to no part. Two that a screw axis sticks together on a face of the zone count as one.", "bands": [{"percent_of_the_conductivity": 55.0, "part_of_the_mean_Hall_coefficient_1e-10_m3_C": 13.8}, {"percent_of_the_conductivity": 45.0, "part_of_the_mean_Hall_coefficient_1e-10_m3_C": -10.6}]}, "magnetoresistance": {"about": "The rise of the resistivity in a field, in % and to no finer than 0.001, for equal paths. It depends only on the field times the path. A mean is over fields and currents along x, y and z. These values have no lab check.", "transverse_mean": {"r²SCAN": {"100 T nm": 2.4, "1000 T nm": 67.0}, "PBEsol": {"100 T nm": 2.2, "1000 T nm": 64.0}, "LAK": {"100 T nm": 2.3, "1000 T nm": 66.0}, "HSE06": {"100 T nm": 2.7, "1000 T nm": 74.0}, "r²SCAN with spin–orbit coupling": {"100 T nm": 3.4, "1000 T nm": 72.0}}, "longitudinal_mean": {"r²SCAN": {"100 T nm": 0.63, "1000 T nm": 15.0}, "PBEsol": {"100 T nm": 0.66, "1000 T nm": 15.0}, "LAK": {"100 T nm": 0.62, "1000 T nm": 15.0}, "HSE06": {"100 T nm": 0.76, "1000 T nm": 17.0}, "r²SCAN with spin–orbit coupling": {"100 T nm": 0.63, "1000 T nm": 13.0}}, "in_r²SCAN_at_100_T_nm": {"field along x": {"current along x": 0.81, "current along y": 1.7, "current along z": 2.7}, "field along y": {"current along x": 1.7, "current along y": 0.84, "current along z": 2.8}, "field along z": {"current along x": 2.6, "current along y": 2.6, "current along z": 0.24}}}, "Fermi_surface": {"r²SCAN": {"rho_lambda_1e-16_ohm_m2": {"along a": 42.9, "along c": 21.2, "mean": 32.0}, "mean_speed_1e5_m_s": 2.98, "ballistic_conductance_1e15_S_m2": {"(0001)": 0.299, "(10-10)": 0.194, "(11-20)": 0.195, "(10-11)": 0.265}}, "PBEsol": {"rho_lambda_1e-16_ohm_m2": {"along a": 38.3, "along c": 20.4, "mean": 29.7}, "mean_speed_1e5_m_s": 2.8, "ballistic_conductance_1e15_S_m2": {"(0001)": 0.314, "(10-10)": 0.213, "(11-20)": 0.215, "(10-11)": 0.282}}, "LAK": {"rho_lambda_1e-16_ohm_m2": {"along a": 43.3, "along c": 21.5, "mean": 32.3}, "mean_speed_1e5_m_s": 2.97, "ballistic_conductance_1e15_S_m2": {"(0001)": 0.296, "(10-10)": 0.192, "(11-20)": 0.194, "(10-11)": 0.262}}, "HSE06": {"rho_lambda_1e-16_ohm_m2": {"along a": 54.3, "along c": 21.8, "mean": 36.2}, "mean_speed_1e5_m_s": 3.42, "ballistic_conductance_1e15_S_m2": {"(0001)": 0.285, "(10-10)": 0.161, "(11-20)": 0.162, "(10-11)": 0.242}}, "r²SCAN with spin–orbit coupling": {"rho_lambda_1e-16_ohm_m2": {"along a": 42.7, "along c": 21.5, "mean": 32.2}, "mean_speed_1e5_m_s": 2.95, "ballistic_conductance_1e15_S_m2": {"(0001)": 0.295, "(10-10)": 0.194, "(11-20)": 0.195, "(10-11)": 0.263}}}, "at_0_K": {"Hall_coefficient_1e-10_m3_C": {"r²SCAN": {"equal_mean_free_paths": {"field along a": -9.26, "field along c": 30.4, "mean": 3.95}, "equal_relaxation_times": {"field along a": -13.2, "field along c": 28.2, "mean": 0.629}}}, "largest_change_of_a_component_with_finer_meshes_and_sheets_in_r²SCAN": {"equal_mean_free_paths": {"1e-10_m3_C": 0.028, "percent_of_the_largest_component": 0.1}, "equal_relaxation_times": {"1e-10_m3_C": 0.016, "percent_of_the_largest_component": 0.1}}}, "copper_calculated_likewise": {"Hall_coefficient_at_295_K_1e-10_m3_C": {"with_the_phonons'_scattering": {"r²SCAN": -0.399, "PBEsol": -0.389, "RPBE": -0.477}, "equal_mean_free_paths": {"r²SCAN": -0.357, "PBEsol": -0.358, "LAK": -0.35, "HSE06": -0.375}, "equal_relaxation_times": {"r²SCAN": -0.452, "PBEsol": -0.453, "LAK": -0.444, "HSE06": -0.472}}, "transverse_magnetoresistance_at_100_T_nm_percent": {"r²SCAN": 0.027, "PBEsol": 0.027, "LAK": 0.027, "HSE06": 0.028}}, "structure_in_r²SCAN": {"conventional_cell": {"lengths_A": [8.468, 8.468, 6.269], "angles_deg": [90.0, 90.0, 120.0]}, "primitive_vectors_A": [[8.468, 0.0, 0.0], [-4.234, 7.3335, 0.0], [0.0, 0.0, 6.269]], "fractional_sites": [["Y", 0.3333, 0.6667, 0.0], ["Y", 0.6667, 0.3333, 0.5], ["Y", 0.6667, 0.3333, 0.0], ["Y", 0.3333, 0.6667, 0.5], ["Y", 0.2511, 0.0, 0.25], ["Y", 0.0, 0.2511, 0.25], ["Y", 0.7489, 0.7489, 0.25], ["Y", 0.7489, 0.0, 0.75], ["Y", 0.0, 0.7489, 0.75], ["Y", 0.2511, 0.2511, 0.75], ["Si", 0.6125, 0.0, 0.25], ["Si", 0.0, 0.6125, 0.25], ["Si", 0.3875, 0.3875, 0.25], ["Si", 0.3875, 0.0, 0.75], ["Si", 0.0, 0.3875, 0.75], ["Si", 0.6125, 0.6125, 0.75], ["H", 0.0, 0.0, 0.0], ["H", 0.0, 0.0, 0.5]]}, "notes_on_the_results": {"doubts": ["In r²SCAN the search couldn't confirm that it has no lower, magnetic state.", "In HSE06 the program warned of a possible lower state, with a gap or unpaired spins, though true metals can get that warning too. None was searched for.", "The mean Hall coefficient's sign depends on the scattering: r²SCAN's for equal paths is the opposite of that for equal times, and so may be wrong.", "In r²SCAN its bands' parts of the mean Hall coefficient for equal paths nearly cancel, so unequal scattering could change even its sign.", "In r²SCAN its ρλ differs 2-fold between directions, so a polycrystal's Hall coefficient can lie far from this mean."]}, "run_times": ["r²SCAN relaxation of the crystal, with a search for lower electronic states, in our DFT code (18 atoms): 260 s on 32 vCPUs (AMD EPYC 9755).", "r²SCAN Fermi sheets at 295 K, with their orbits in a magnetic field, in our DFT code, in which at least one calculation stopped for want of memory: 61 s on 16 vCPUs (AMD EPYC).", "r²SCAN Fermi sheets at 295 K, with their orbits in a magnetic field, in our DFT code (18 atoms): 69 s on 16 vCPUs (Intel Xeon).", "r²SCAN Fermi sheets at 0 K, with their orbits in a magnetic field, in our DFT code, 2 runs (18 atoms): 17 to 98 s each on 16 vCPUs (AMD EPYC, Intel Xeon).", "PBEsol Fermi sheets at 295 K, with their orbits in a magnetic field, in our DFT code, in which at least one calculation stopped for want of memory: 72 s on 16 vCPUs (AMD EPYC).", "PBEsol Fermi sheets at 295 K, with their orbits in a magnetic field, in our DFT code (18 atoms): 56 s on 16 vCPUs (AMD EPYC).", "LAK Fermi sheets at 295 K, with their orbits in a magnetic field, in our DFT code (18 atoms): 271 s on 16 vCPUs (Intel Xeon).", "HSE06 Fermi sheets at 295 K, with their orbits in a magnetic field, in our DFT code, in which at least one calculation stopped for want of memory: 230 s on 16 vCPUs (AMD EPYC).", "HSE06 Fermi sheets at 295 K, with their orbits in a magnetic field, in our DFT code (18 atoms): 102 s on 16 vCPUs (AMD EPYC).", "r²SCAN with spin–orbit coupling Fermi sheets at 295 K, with their orbits in a magnetic field, in our DFT code, in which at least one calculation stopped for want of memory: 643 s on 16 vCPUs (Intel Xeon).", "r²SCAN with spin–orbit coupling Fermi sheets at 295 K, with their orbits in a magnetic field, in our DFT code (18 atoms): 211 s on 16 vCPUs (Intel Xeon).", "r²SCAN Fermi sheets at 295 K, for the sum over their triangles, in our DFT code (18 atoms): 69 s on 16 vCPUs (Intel Xeon).", "PBEsol Fermi sheets at 295 K, for the sum over their triangles, in our DFT code (18 atoms): 30 s on 16 vCPUs (AMD EPYC).", "HSE06 Fermi sheets at 295 K, for the sum over their triangles, in our DFT code (18 atoms): 494 s on 16 vCPUs (Intel Xeon).", "r²SCAN with spin–orbit coupling Fermi sheets at 295 K, for the sum over their triangles, in our DFT code (18 atoms): 132 s on 16 vCPUs (AMD EPYC)."]}